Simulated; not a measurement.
{"formula": "PdAu6Zn8", "space_group": "R-3", "property": "relaxed structure and formation energy", "method": {"name": "r²SCAN", "program": "our DFT code", "known_error": "On alloys and other crystals with few anions or none in our tests, it missed measured formation enthalpies by 0.05 eV per atom and volumes by 1.5% on average. Its competing phases and elements may have used any of our builds. Put on one zero, their energies agreed within 0.13 meV per atom in nine of ten, but about one magnetic run in fifty ended in another state."}, "notes": ["A learned potential took the relaxation's first steps, and DFT finished it. No distortion of lower symmetry was looked for, except any that an order of spins or orbitals brings, so the crystal may be unstable against one.", "The values with spin–orbit coupling rest on a further run, with no atom moved. All the others leave it out. In our tests on six compounds, our DFT code and VASP differed by 0.01 eV per atom on average in the coupling's effect on the formation energy.", "The hull is built from a list of measured and predicted phases of these elements, in the same method. Most of those were relaxed by a learned potential and then loosely by DFT, which in a few left the potential's cell as it was.", "In our tests the cohesive energies of 22 transition metals missed by 0.4 eV per atom on average, and a compound carries its elements' errors in proportion.", "The states at the Fermi level are averaged over about 0.1 eV.", "A label such as Zn1 counts that element's sites, in the structure's order.", "The formation energy is relative to fcc Pd (ferromagnetic in r²SCAN, unlike the real metal; the moments lower that metal by about 10 meV per Pd atom), fcc Au and hcp Zn.", "Our list of phases has no other structure of this formula, so none was compared."], "structure": {"cell": {"a": 7.528, "c": 15.889}, "sites": [["Pd", "3a", 0, 0, 0], ["Au", "18f", 0.0011, 0.3511, 0.9401], ["Zn", "6c", 0, 0, 0.3356], ["Zn", "18f", 0.0009, 0.3068, 0.1132]], "relaxed_in": "r²SCAN", "before_relaxation": {"source": "a calculated one from the Alexandria database", "space_group": "R-3", "cell": {"a": 7.701, "c": 15.885}, "sites": [["Pd", "3a", 0, 0, 0], ["Au", "18f", 0.0033, 0.3535, 0.9403], ["Zn", "6c", 0, 0, 0.3405], ["Zn", "18f", 0.002, 0.3015, 0.112]]}}, "values": {"formation_energy_eV_per_atom": -0.197, "energy_above_hull_meV_per_atom": 79, "cohesive_energy_eV_per_atom": 2.62, "band_gap_eV": 0.0, "states_at_fermi_level_per_eV_per_atom": 0.31, "unenhanced_sommerfeld_coefficient_mJ_per_K2_per_mol_of_atoms": 0.73, "density_g_per_cm3": 11.57, "volume_Å3_per_atom": 17.33, "magnetic_order": "none", "formation_energy_with_spin_orbit_eV_per_atom": -0.21, "band_gap_with_spin_orbit_eV": 0.0, "states_at_fermi_level_with_spin_orbit_per_eV_per_atom": 0.32, "dimensions_of_bonding": 3, "is_polar": false, "nearest_neighbours_Å": {"Au–Zn": 2.55, "Pd–Au": 2.81}, "neighbours": {"Pd": "6 Au at 2.81 Å and 6 Zn at 2.92 Å", "Au": "7 Zn at 2.55 to 2.77 Å, 1 Pd at 2.81 Å and 1 Au at 2.95 Å", "Zn1": "6 Au (3 at 2.62 and 3 at 2.63 Å) and 6 Zn (3 at 3.15 and 3 at 3.20 Å)", "Zn2": "5 Au at 2.55 to 2.77 Å, 5 Zn at 2.90 to 3.20 Å and 1 Pd at 2.92 Å"}, "lowest_mixture_of_other_formulas": [{"formula": "AuZn", "space_group": "P2_13", "share_of_atoms": 0.8, "formation_energy_eV_per_atom": -0.232, "structure_is_by_analogy": true}, {"formula": "PdZn3", "space_group": "I4/mmm", "share_of_atoms": 0.133, "formation_energy_eV_per_atom": -0.376, "structure_is_from": "the Materials Project"}, {"formula": "PdZn", "space_group": "P4/mmm", "share_of_atoms": 0.067, "formation_energy_eV_per_atom": -0.596, "structure_is_from": "the Materials Project"}], "energy_above_that_mixture_meV_per_atom": 79}, "notes_on_the_results": {"notes": ["The AuZn in the mixture lies 10 meV per atom below a measured form, which is in space group Pm-3m (COD 1510322).", "No lower state came from starting with parallel spins."]}, "run_times": {"relaxation_and_ground_state": ["The learned potential PET-MAD, first guess at the structure, which DFT may not use (15 atoms): 10 s on 4 vCPUs (AMD EPYC).", "Our DFT code, r²SCAN single point, 2 runs (15 atoms): 23 s (5×5×5 k-mesh, light settings) and 24 s (50 k-points, spin-polarised) on 4 vCPUs (Intel Xeon).", "Our DFT code, r²SCAN single point, 3 runs (15 atoms): from 10 s (5×5×5 k-mesh, spin-polarised, light settings) to 21 s (7×7×7 k-mesh) on 16 vCPUs (Intel Xeon), summing to 47 s.", "Our DFT code, r²SCAN relaxation, 2 runs (15 atoms): 18 s (162 k-points, 8 steps) and 47 s (7×7×7 k-mesh, 5 steps) on 16 vCPUs (Intel Xeon).", "Our DFT code, r²SCAN single point with band energies (15 atoms, 162 k-points, bands at 172 k-points): 33 s on 16 vCPUs (Intel Xeon).", "Our DFT code, r²SCAN single point with density of states (15 atoms, 80 k-points, 640-point k-mesh for the density of states): 12 s on 16 vCPUs (Intel Xeon).", "Our DFT code, r²SCAN+SOC single point with density of states (15 atoms, 80 k-points, 640-point k-mesh for the density of states): 63 s on 16 vCPUs (Intel Xeon).", "Together these used 62 vCPU-minutes."]}}